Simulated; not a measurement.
{"step": "Al(N(CH3)2)3* + RhF6* → Al(N(CH3)2)3F* + RhF5*", "face": "RhAl(110)", "about": "Part of a network of reactions for the thermal atomic layer deposition of RhAl on itself. The slab was cut from the crystal at rev-vdW-DF2's lattice (a = 2.990 Å), and is 6.4 Å thick, with its lowest 50% of atoms held and Al and Rh outermost. In rev-vdW-DF2 it had the lowest surface energy of 8 endings of 5 low-index faces that aren't polar, each in its smallest cell, at chemical potentials midway between those of the film's equilibria with its two neighbouring solids. In rev-vdW-DF2's tests of this slab with Cl, CO and an adatom, a finer k-mesh than the energies' moved an energy of adsorption by up to 0.04 eV (2.3%), a wider cell (where the site was the same) by 0.009 eV (0.5%), and more held layers by 0.06 eV (3.7%), where the percentages are of those energies' mean size.", "method": "Plane-wave PAW DFT in our DFT code. rev-vdW-DF2 made the structures and vibrations, from starts that learned potentials proposed, and r²SCAN+rVV10, optB88-vdW and RPBE are single points on those structures. optB88-vdW is close kin to rev-vdW-DF2, so their agreement shows little, and RPBE has no dispersion, so it binds large fragments too weakly. A star marks what is adsorbed. Each fragment is alone in its cell on a clean face, where a film that grows is crowded and rough. Energies are electronic, with no zero-point energy unless they say so. The slab is Al56Rh56, with its lowest 56 atoms held, in a cell of 1.77 nm² by 25 Å, with a dipole correction. Its k-mesh is 2×2 shifted for structures and 2×2 shifted for energies, which are extrapolated from a Gaussian smearing of 0.2 eV. Each energy had a search for lower electronic states. rev-vdW-DF2's also tested for a magnet, and the other methods have spin only where it found one. Wavenumbers are with the slab held still, so by the reduced mass the stretch of a bond to one of its atoms is too low, by up to about half where that atom is much the lighter. Reactants and products are each at their lowest found, and apart, from runs that aren't among those timed here. For a metal complex that any cycle doses, a whole silane, H2, O2, O3 and N2O, that is only among the forms in which it lands from the gas. Atoms count as bonded within 1.22 times the sum of their covalent radii plus 0.1 Å, and hollows of different stacking aren't told apart.", "search": "The learned potential PET-MAD began 18 scans and 40 guesses with the bonds half made, and refined the lowest, which it also tried at 24 other places. Another learned potential climbed from 32 copies of the lowest tops. DFT tried 1 of the lowest paths, and a lower one may exist. Moves between sites and conformers are taken to be faster than the step. One calculator jumped between all these structures, which is the likely cause of any warning on its trajectory's energy.", "known_errors": ["Against 15 barriers of small molecules on Ru, Rh, Ir and NiAl, derived from measurements (three are those of functionals that match molecular beams, one of them RPBE), the mean absolute error was 0.41 eV (46% of the mean size) in rev-vdW-DF2, 0.50 (55%) in r²SCAN+rVV10, 0.35 (39%) in optB88-vdW and 0.16 (18%) in RPBE. On average rev-vdW-DF2 put the 7 from the gas 0.56 eV (77%) too low, the 5 splittings on the surface 0.29 eV (31%) too low and the 3 recombinations 0.28 eV (22%) too high. In rev-vdW-DF2, 29 differences between them of over 0.2 eV (0.87 on average) were 58% off, and 86% had the right sign. So rev-vdW-DF2 missed our pass mark (0.2 eV and 25%, with differences under 50% off and 85% right in sign). RPBE met it. Trends between faces are barely tested. No measured case had a halogen, a precursor or a large ligand, or was on Mo or a silicide.", "In all 26 whole reactions that were checked against tabulated enthalpies (of metal halides, carbonyls and RuO₄), all four methods put the way from the gaseous precursor to the film too far uphill, by a mean 1.6 to 1.9 eV a molecule (47% to 57% of the mean size). Their spread doesn't show this error, and how it's shared among the steps is unknown.", "A random 162 steps were searched again on PET-MAD alone, about three times as hard and from another seed. In rev-vdW-DF2 its top was over 0.1 eV lower (about 14% of a typical barrier) in 24, and that much higher in 11. Only 10 of the lower ones were converged saddles that lead to the products, and those were at most 0.5 eV lower.", "As a test of the program alone, VASP made r²SCAN+rVV10 single points on the same structures for 1099 steps of smaller fragments without spin. Its barriers differed from our DFT code's by a mean 0.004 eV (0.6% of their mean size), and by at most 0.03."], "outcome": "On the lowest proposed path DFT couldn't converge this step's saddle, so the barrier is only an estimate, which may be too high or too low. The top is no stationary point: DFT relaxed it with its reacting coordinates held where PET-MAD's path was highest, and with springs on any other bond within the adsorbate that was about to part. Its distances from the slab were held too, as a first relaxation slid away from that point or was otherwise unsound. ", "reaction_energy_eV": {"rev-vdW-DF2": -3.72, "r²SCAN+rVV10": -4.07, "optB88-vdW": -3.81, "RPBE": -3.11, "range": "0.96 eV, 26% of their mean size (0.35 eV without RPBE)", "signs": "agree"}, "in_rev-vdW-DF2": {"apart": {"Al(N(CH3)2)3*": "Al to 2 Al and 1 Rh; N to 1 Al (×2)", "RhF6*": "Rh to 1 Al; F to 1 Al (×3)", "Al(N(CH3)2)3F*": "Al to 2 Al and 1 Rh; N to 1 Rh; N to 1 Al (×2)", "RhF5*": "Rh to 1 Rh; F to 1 Al (×4)"}, "at_the_top": {"bonds_to_the_slab_Å": {"Al1–Rh(s)": [2.42], "Al1–Al(s)": [2.9, 2.99], "N6–Al(s)": [2.06], "N15–Al(s)": [2.03], "Rh29–Rh(s)": [2.81], "F32–Al(s)": [1.77], "F33–Al(s)": [1.79], "F34–Al(s)": [1.75]}, "own_bonds_Å": {"Al1–N6": 1.99, "C2–N6": 1.48, "N6–C7": 1.49, "Al1–N15": 2.03, "C11–N15": 1.48, "N15–C16": 1.49, "Al1–N24": 1.83, "C20–N24": 1.45, "N24–C25": 1.44, "Rh29–F30": 1.94, "Rh29–F31": 1.88, "Rh29–F32": 2.27, "Rh29–F33": 2.14, "Rh29–F34": 2.27, "Rh29–F35": 1.89}, "bader_charge_e": -2.56, "bader_charges_e": {"Al1": 2.3, "C2": 0.29, "N6": -1.48, "C7": 0.26, "C11": 0.29, "N15": -1.46, "C16": 0.28, "C20": 0.34, "N24": -1.32, "C25": 0.35, "Rh29": 1.51, "F30": -0.61, "F31": -0.51, "F32": -0.82, "F33": -0.81, "F34": -0.82, "F35": -0.51}, "work_function_eV": {"clean": 5.02, "with_it": 5.21}, "d_band_centre_of_the_bonded_atoms_when_clean_eV": -1.62, "moment_of_the_cell_μB": 0.16, "largest_move_of_a_slab_atom_Å": 0.42, "wavenumbers_cm-1": "20i 46 50 63 70 76 83 96 98 118 122 128 145 153 154 158 163 175 180 183 188 194 198 205 218 225 226 229 247 258 260 264 267 284 295 327 349 357 364 391 418 425 451 467 480 498 504 521 583 586 594 863 870 950 1005 1015 1034 1052 1066 1071 1077 1084 1087 1128 1132 1143 1189 1198 1216 1319 1342 1377 1381 1395 1400 1406 1406 1414 1417 1423 1429 1433 1438 1445 1450 1455 1458 2655 2835 2855 2859 2897 2898 2900 2901 2916 2932 2944 2955 2958 2964 2964 2974 3013 3043"}}, "notes": ["RhF6* is taken as it lands from the gas, with no full bond from its Rh to the slab. A form with one may be much lower, and may be the one in which it lands on another face.", "Whatever has over nine atoms other than H is in a wider cell than the rest. Each energy is taken against its own cell's clean slab.", "Past the top further bonds part, to give Al(N(CH3)2)3F* + RhF4* + F*, so the path doesn't end at the equation's products, and any backward rate follows only from detailed balance.", "In rev-vdW-DF2, r²SCAN+rVV10, optB88-vdW, RPBE the top lies below the reactants or the products, so the barrier is only the rise to the higher of those."], "notes_on_the_results": {"doubts": ["The minimum just before the top, with the reactants side by side, lies 1.47 eV below them apart, so the barrier from there is that much higher."]}, "run_times": ["a search for a fragment's poses with the learned potential PET-MAD (140 atoms): 3,825 s on 16 vCPUs (AMD EPYC).", "a search for a step's saddles with the learned potential PET-MAD (147 atoms): 3,544 s on 16 vCPUs (AMD EPYC).", "rev-vdW-DF2 search for a saddle and its ends in our DFT code, with the learned potential PET-MAD choosing the steps, 2 runs (147 atoms): 7,456 to 19,743 s each on 16 vCPUs (AMD EPYC, Intel Xeon).", "rev-vdW-DF2 relaxation of a slab in our DFT code (112 atoms): 67 s on 16 vCPUs (AMD EPYC).", "rev-vdW-DF2 single point on a slab in our DFT code, with a search for lower electronic states, 3 runs (112 to 147 atoms): 44 to 642 s each on 16 vCPUs (AMD EPYC, Intel Xeon).", "r²SCAN+rVV10 single point on a slab in our DFT code, with a search for lower electronic states, 2 runs (112 to 147 atoms): 207 to 245 s each on 16 vCPUs (AMD EPYC, Intel Xeon).", "optB88-vdW single point on a slab in our DFT code, with a search for lower electronic states, 2 runs (112 to 147 atoms): 58 to 99 s each on 16 vCPUs (AMD EPYC).", "RPBE single point on a slab in our DFT code, with a search for lower electronic states, 2 runs (112 to 147 atoms): 45 to 74 s each on 16 vCPUs (AMD EPYC).", "searches for saddles and their ends with a learned potential, and not DFT (147 atoms): 44 s on one shared H100.", "rev-vdW-DF2 relaxation of a held top in our DFT code, with the learned potential PET-MAD choosing the steps (147 atoms): 255 s on 16 vCPUs (Intel Xeon).", "rev-vdW-DF2 force constants of an adsorbate by finite differences in our DFT code, 6 runs (147 atoms): 660 to 3,201 s each on 16 vCPUs (AMD EPYC, Intel Xeon)."]}